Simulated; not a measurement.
{"series": "A radical breaks one of a surface atom's bonds (the etchant: Cl; the surface: Si(100)-(2×1), with one Cl on each dimer atom; the site: 1; the atom's end groups at first: Cl; the atom that the radical attacks: the reacting one; the atom's replaced neighbours: 2 Ge; the kind of bond: one to the solid; the earlier steps' gas: Cl₂)", "what_changes": "the number of earlier steps on that atom, and where an atom has unlike bonds the one that breaks", "about": "These values are gathered from the members' own records, and the series may have further members that aren't given here. A pair of members is compared in the methods that have both. The methods disagree on it if two put it in opposite orders, each by more than any stated margin, and it's otherwise too close to tell if one is within that margin. Signs are counted likewise. A percentage is null where the mean size is within the margin. Agreement between methods doesn't show that they're right.", "quantities": [{"quantity": "the barrier from the lowest earlier minimum on the surface to the saddle, in eV", "methods_and_checks": [{"for": ["0, (*Ge)₂(*SiCl)SiCl, bond to *Ge (a back bond)", "1, (*Ge)₂SiCl₂, bond to *Ge (a back bond)", "2, (*Ge)SiCl₃, bond to *Ge (a back bond)"], "about": "Plane-wave PAW DFT on slabs in the DFT code, with no zero-point terms. A learned potential proposed the structures, r²SCAN+rVV10 converged them, and any other method is a single point on those. For five abstractions of H from silanes and germane by H or Br atoms in the gas, whose measured activation energies are 0.03 to 0.22 eV, r²SCAN+rVV10 and HSE06-D3(BJ) gave no barrier, and CCSD(T) on r²SCAN+rVV10's paths was 67% too low, so all missed our mark. The highest step of one atom's removal didn't predict the measured activation energies of eight whole etches of Si and SiO₂, and missed our mark. Three of those, all by halogens or their atoms, had a stage for which no path to a stable product was found, and the other five were off by 0.8 eV on average (about 80%). RPBE has no dispersion term, so can put a state that dispersion binds, as it does a large adsorbed molecule, far too high. The methods' agreement is therefore also counted without it. A value “on a cluster” is a hybrid's on the slab, corrected to the named method on a cluster that is cut from it, and so isn't independent of that hybrid's."}, {"for": ["0, (*Ge)₂(*SiCl)SiCl, bond to *SiCl (a dimer bond)"], "about": "Plane-wave PAW DFT on slabs in the DFT code, with no zero-point terms. A learned potential proposed the structures, r²SCAN+rVV10 converged them, and any other method is a single point on those. For five abstractions of H from silanes and germane by H or Br atoms in the gas, whose measured activation energies are 0.03 to 0.22 eV, r²SCAN+rVV10 and HSE06-D3(BJ) gave no barrier, and CCSD(T) on r²SCAN+rVV10's paths was 67% too low, so all missed our mark. The highest step of one atom's removal didn't predict the measured activation energies of eight whole etches of Si and SiO₂, and missed our mark. Three of those, all by halogens or their atoms, had a stage for which no path to a stable product was found, and the other five were off by 0.8 eV on average (about 80%). RPBE has no dispersion term, so can put a state that dispersion binds, as it does a large adsorbed molecule, far too high. The methods' agreement is therefore also counted without it."}], "members": [{"member": "0, (*Ge)₂(*SiCl)SiCl, bond to *Ge (a back bond)", "note": "Only a part of the step has a saddle."}, {"member": "0, (*Ge)₂(*SiCl)SiCl, bond to *SiCl (a dimer bond)", "note": "The etchant first binds elsewhere (Si51–Cl81), so the path includes its moves there and back. One of its states has partly filled levels, and so no true spin state. In r²SCAN+rVV10 a rough line to a product, with no converged saddle, rose by 0.18 eV."}, {"member": "1, (*Ge)₂SiCl₂, bond to *Ge (a back bond)", "note": "Its own record lists a doubt. Its saddle is very loose, or another motion's. Its layer is crowded, and the value includes that strain or its relief. Its path was found by leading the etchant in along one line, and a free one may react elsewhere first.", "r²SCAN+rVV10": 0.06, "CCSD(T) on a cluster": 0.07, "HSE06-D3(BJ)": 0.05, "rev-vdW-DF2": 0.07, "RPBE": 0.2, "ωB97M-V on a cluster": 0.05}, {"member": "2, (*Ge)SiCl₃, bond to *Ge (a back bond)", "note": "Its own record lists a doubt. Earlier steps left its group in a pit, and the value includes the relief of any strain there. Its layer is crowded, and the value includes that strain or its relief.", "r²SCAN+rVV10": 0.4, "CCSD(T) on a cluster": 0.58, "HSE06-D3(BJ)": 0.6, "rev-vdW-DF2": 0.31, "RPBE": 0.4, "ωB97M-V on a cluster": 0.62}], "agreement": {"margin": 0.03, "all methods but CCSD(T) on a cluster and RPBE and ωB97M-V on a cluster": {"on_each_member's_sign": {"agree": 2, "disagree": 0}, "on_each_pair's_order": {"agree": 1, "disagree": 0}}, "all methods": {"on_each_member's_sign": {"agree": 2, "disagree": 0}, "on_each_pair's_order": {"agree": 1, "disagree": 0}}, "HSE06-D3(BJ) against r²SCAN+rVV10": {"on_each_member's_sign": {"agree": 2, "disagree": 0}, "on_each_pair's_order": {"agree": 1, "disagree": 0}, "mean_difference": 0.095, "mean_absolute_difference_as_percent_of_the_mean_size": 45.7, "mean_absolute_difference_in_changes_between_members_as_percent_of_their_mean_size": 61.8}, "rev-vdW-DF2 against r²SCAN+rVV10": {"on_each_member's_sign": {"agree": 2, "disagree": 0}, "on_each_pair's_order": {"agree": 1, "disagree": 0}, "mean_difference": -0.04, "mean_absolute_difference_as_percent_of_the_mean_size": 21.7, "mean_absolute_difference_in_changes_between_members_as_percent_of_their_mean_size": 29.4}, "CCSD(T) on a cluster against r²SCAN+rVV10": {"on_each_member's_sign": {"agree": 2, "disagree": 0}, "on_each_pair's_order": {"agree": 1, "disagree": 0}, "mean_difference": 0.095, "mean_absolute_difference_as_percent_of_the_mean_size": 41.3, "mean_absolute_difference_in_changes_between_members_as_percent_of_their_mean_size": 50.0}, "RPBE against r²SCAN+rVV10": {"on_each_member's_sign": {"agree": 2, "disagree": 0}, "on_each_pair's_order": {"agree": 1, "disagree": 0}, "mean_difference": 0.07, "mean_absolute_difference_as_percent_of_the_mean_size": 30.4, "mean_absolute_difference_in_changes_between_members_as_percent_of_their_mean_size": 41.2}, "ωB97M-V on a cluster against r²SCAN+rVV10": {"on_each_member's_sign": {"agree": 2, "disagree": 0}, "on_each_pair's_order": {"agree": 1, "disagree": 0}, "mean_difference": 0.105, "mean_absolute_difference_as_percent_of_the_mean_size": 50.0, "mean_absolute_difference_in_changes_between_members_as_percent_of_their_mean_size": 67.6}}}, {"quantity": "the largest rise on the whole way from the reactants to the products, any desorption included, in eV", "methods_and_checks": [{"for": ["0, (*Ge)₂(*SiCl)SiCl, bond to *Ge (a back bond)", "1, (*Ge)₂SiCl₂, bond to *Ge (a back bond)", "2, (*Ge)SiCl₃, bond to *Ge (a back bond)"], "about": "Plane-wave PAW DFT on slabs in the DFT code, with no zero-point terms. A learned potential proposed the structures, r²SCAN+rVV10 converged them, and any other method is a single point on those. For five abstractions of H from silanes and germane by H or Br atoms in the gas, whose measured activation energies are 0.03 to 0.22 eV, r²SCAN+rVV10 and HSE06-D3(BJ) gave no barrier, and CCSD(T) on r²SCAN+rVV10's paths was 67% too low, so all missed our mark. The highest step of one atom's removal didn't predict the measured activation energies of eight whole etches of Si and SiO₂, and missed our mark. Three of those, all by halogens or their atoms, had a stage for which no path to a stable product was found, and the other five were off by 0.8 eV on average (about 80%). RPBE has no dispersion term, so can put a state that dispersion binds, as it does a large adsorbed molecule, far too high. The methods' agreement is therefore also counted without it. A value “on a cluster” is a hybrid's on the slab, corrected to the named method on a cluster that is cut from it, and so isn't independent of that hybrid's."}, {"for": ["0, (*Ge)₂(*SiCl)SiCl, bond to *SiCl (a dimer bond)"], "about": "Plane-wave PAW DFT on slabs in the DFT code, with no zero-point terms. A learned potential proposed the structures, r²SCAN+rVV10 converged them, and any other method is a single point on those. For five abstractions of H from silanes and germane by H or Br atoms in the gas, whose measured activation energies are 0.03 to 0.22 eV, r²SCAN+rVV10 and HSE06-D3(BJ) gave no barrier, and CCSD(T) on r²SCAN+rVV10's paths was 67% too low, so all missed our mark. The highest step of one atom's removal didn't predict the measured activation energies of eight whole etches of Si and SiO₂, and missed our mark. Three of those, all by halogens or their atoms, had a stage for which no path to a stable product was found, and the other five were off by 0.8 eV on average (about 80%). RPBE has no dispersion term, so can put a state that dispersion binds, as it does a large adsorbed molecule, far too high. The methods' agreement is therefore also counted without it."}], "members": [{"member": "0, (*Ge)₂(*SiCl)SiCl, bond to *Ge (a back bond)", "note": "Only a part of the step has a saddle."}, {"member": "0, (*Ge)₂(*SiCl)SiCl, bond to *SiCl (a dimer bond)", "note": "The etchant first binds elsewhere (Si51–Cl81), so the path includes its moves there and back. One of its states has partly filled levels, and so no true spin state. In r²SCAN+rVV10 a rough line to a product, with no converged saddle, rose by 0.18 eV, before any desorption."}, {"member": "1, (*Ge)₂SiCl₂, bond to *Ge (a back bond)", "note": "Its own record lists a doubt. Its saddle is very loose, or another motion's. Its layer is crowded, and the value includes that strain or its relief. Its path was found by leading the etchant in along one line, and a free one may react elsewhere first.", "r²SCAN+rVV10": 0.06, "CCSD(T) on a cluster": 0.07, "HSE06-D3(BJ)": 0.05, "rev-vdW-DF2": 0.07, "RPBE": 0.2, "ωB97M-V on a cluster": 0.05}, {"member": "2, (*Ge)SiCl₃, bond to *Ge (a back bond)", "note": "Its own record lists a doubt. Earlier steps left its group in a pit, and the value includes the relief of any strain there. Its layer is crowded, and the value includes that strain or its relief.", "r²SCAN+rVV10": 0.4, "CCSD(T) on a cluster": 0.58, "HSE06-D3(BJ)": 0.6, "rev-vdW-DF2": 0.31, "RPBE": 0.4, "ωB97M-V on a cluster": 0.62}], "agreement": {"margin": 0.03, "all methods but CCSD(T) on a cluster and RPBE and ωB97M-V on a cluster": {"on_each_member's_sign": {"agree": 2, "disagree": 0}, "on_each_pair's_order": {"agree": 1, "disagree": 0}}, "all methods": {"on_each_member's_sign": {"agree": 2, "disagree": 0}, "on_each_pair's_order": {"agree": 1, "disagree": 0}}, "HSE06-D3(BJ) against r²SCAN+rVV10": {"on_each_member's_sign": {"agree": 2, "disagree": 0}, "on_each_pair's_order": {"agree": 1, "disagree": 0}, "mean_difference": 0.095, "mean_absolute_difference_as_percent_of_the_mean_size": 45.7, "mean_absolute_difference_in_changes_between_members_as_percent_of_their_mean_size": 61.8}, "rev-vdW-DF2 against r²SCAN+rVV10": {"on_each_member's_sign": {"agree": 2, "disagree": 0}, "on_each_pair's_order": {"agree": 1, "disagree": 0}, "mean_difference": -0.04, "mean_absolute_difference_as_percent_of_the_mean_size": 21.7, "mean_absolute_difference_in_changes_between_members_as_percent_of_their_mean_size": 29.4}, "CCSD(T) on a cluster against r²SCAN+rVV10": {"on_each_member's_sign": {"agree": 2, "disagree": 0}, "on_each_pair's_order": {"agree": 1, "disagree": 0}, "mean_difference": 0.095, "mean_absolute_difference_as_percent_of_the_mean_size": 41.3, "mean_absolute_difference_in_changes_between_members_as_percent_of_their_mean_size": 50.0}, "RPBE against r²SCAN+rVV10": {"on_each_member's_sign": {"agree": 2, "disagree": 0}, "on_each_pair's_order": {"agree": 1, "disagree": 0}, "mean_difference": 0.07, "mean_absolute_difference_as_percent_of_the_mean_size": 30.4, "mean_absolute_difference_in_changes_between_members_as_percent_of_their_mean_size": 41.2}, "ωB97M-V on a cluster against r²SCAN+rVV10": {"on_each_member's_sign": {"agree": 2, "disagree": 0}, "on_each_pair's_order": {"agree": 1, "disagree": 0}, "mean_difference": 0.105, "mean_absolute_difference_as_percent_of_the_mean_size": 50.0, "mean_absolute_difference_in_changes_between_members_as_percent_of_their_mean_size": 67.6}}}, {"quantity": "the saddle's energy from the gas, in eV", "methods_and_checks": [{"for": ["0, (*Ge)₂(*SiCl)SiCl, bond to *Ge (a back bond)", "1, (*Ge)₂SiCl₂, bond to *Ge (a back bond)", "2, (*Ge)SiCl₃, bond to *Ge (a back bond)"], "about": "Plane-wave PAW DFT on slabs in the DFT code, with no zero-point terms. A learned potential proposed the structures, r²SCAN+rVV10 converged them, and any other method is a single point on those. For five abstractions of H from silanes and germane by H or Br atoms in the gas, whose measured activation energies are 0.03 to 0.22 eV, r²SCAN+rVV10 and HSE06-D3(BJ) gave no barrier, and CCSD(T) on r²SCAN+rVV10's paths was 67% too low, so all missed our mark. The highest step of one atom's removal didn't predict the measured activation energies of eight whole etches of Si and SiO₂, and missed our mark. Three of those, all by halogens or their atoms, had a stage for which no path to a stable product was found, and the other five were off by 0.8 eV on average (about 80%). RPBE has no dispersion term, so can put a state that dispersion binds, as it does a large adsorbed molecule, far too high. The methods' agreement is therefore also counted without it. A value “on a cluster” is a hybrid's on the slab, corrected to the named method on a cluster that is cut from it, and so isn't independent of that hybrid's."}, {"for": ["0, (*Ge)₂(*SiCl)SiCl, bond to *SiCl (a dimer bond)"], "about": "Plane-wave PAW DFT on slabs in the DFT code, with no zero-point terms. A learned potential proposed the structures, r²SCAN+rVV10 converged them, and any other method is a single point on those. For five abstractions of H from silanes and germane by H or Br atoms in the gas, whose measured activation energies are 0.03 to 0.22 eV, r²SCAN+rVV10 and HSE06-D3(BJ) gave no barrier, and CCSD(T) on r²SCAN+rVV10's paths was 67% too low, so all missed our mark. The highest step of one atom's removal didn't predict the measured activation energies of eight whole etches of Si and SiO₂, and missed our mark. Three of those, all by halogens or their atoms, had a stage for which no path to a stable product was found, and the other five were off by 0.8 eV on average (about 80%). RPBE has no dispersion term, so can put a state that dispersion binds, as it does a large adsorbed molecule, far too high. The methods' agreement is therefore also counted without it."}], "members": [{"member": "0, (*Ge)₂(*SiCl)SiCl, bond to *Ge (a back bond)", "note": "Only a part of the step has a saddle."}, {"member": "0, (*Ge)₂(*SiCl)SiCl, bond to *SiCl (a dimer bond)", "note": "The etchant first binds elsewhere (Si51–Cl81), so the path includes its moves there and back. One of its states has partly filled levels, and so no true spin state. In r²SCAN+rVV10 a rough line to a product, with no converged saddle, had its top at -0.07 eV."}, {"member": "1, (*Ge)₂SiCl₂, bond to *Ge (a back bond)", "note": "Its own record lists a doubt. Its saddle is very loose, or another motion's. Its layer is crowded, and the value includes that strain or its relief. Its path was found by leading the etchant in along one line, and a free one may react elsewhere first.", "r²SCAN+rVV10": -0.32, "CCSD(T) on a cluster": -0.15, "HSE06-D3(BJ)": -0.22, "rev-vdW-DF2": -0.44, "RPBE": 0.04, "ωB97M-V on a cluster": -0.19}, {"member": "2, (*Ge)SiCl₃, bond to *Ge (a back bond)", "note": "Its own record lists a doubt. Earlier steps left its group in a pit, and the value includes the relief of any strain there. Its layer is crowded, and the value includes that strain or its relief.", "r²SCAN+rVV10": 0.03, "CCSD(T) on a cluster": 0.46, "HSE06-D3(BJ)": 0.3, "rev-vdW-DF2": -0.17, "RPBE": 0.24, "ωB97M-V on a cluster": 0.43}], "agreement": {"margin": 0.03, "all methods but CCSD(T) on a cluster and RPBE and ωB97M-V on a cluster": {"on_each_member's_sign": {"agree": 1, "disagree": 1}, "on_each_pair's_order": {"agree": 1, "disagree": 0}}, "all methods": {"on_each_member's_sign": {"agree": 0, "disagree": 2}, "on_each_pair's_order": {"agree": 1, "disagree": 0}}, "HSE06-D3(BJ) against r²SCAN+rVV10": {"on_each_member's_sign": {"agree": 1, "disagree": 0, "too_close_to_tell": 1}, "on_each_pair's_order": {"agree": 1, "disagree": 0}, "mean_difference": 0.185, "mean_absolute_difference_as_percent_of_the_mean_size": 105.7, "mean_absolute_difference_in_changes_between_members_as_percent_of_their_mean_size": 48.6}, "rev-vdW-DF2 against r²SCAN+rVV10": {"on_each_member's_sign": {"agree": 1, "disagree": 0, "too_close_to_tell": 1}, "on_each_pair's_order": {"agree": 1, "disagree": 0}, "mean_difference": -0.16, "mean_absolute_difference_as_percent_of_the_mean_size": 91.4, "mean_absolute_difference_in_changes_between_members_as_percent_of_their_mean_size": 22.9}, "CCSD(T) on a cluster against r²SCAN+rVV10": {"on_each_member's_sign": {"agree": 1, "disagree": 0, "too_close_to_tell": 1}, "on_each_pair's_order": {"agree": 1, "disagree": 0}, "mean_difference": 0.3, "mean_absolute_difference_as_percent_of_the_mean_size": 171.4, "mean_absolute_difference_in_changes_between_members_as_percent_of_their_mean_size": 74.3}, "RPBE against r²SCAN+rVV10": {"on_each_member's_sign": {"agree": 0, "disagree": 1, "too_close_to_tell": 1}, "on_each_pair's_order": {"agree": 1, "disagree": 0}, "mean_difference": 0.285, "mean_absolute_difference_as_percent_of_the_mean_size": 162.9, "mean_absolute_difference_in_changes_between_members_as_percent_of_their_mean_size": 42.9}, "ωB97M-V on a cluster against r²SCAN+rVV10": {"on_each_member's_sign": {"agree": 1, "disagree": 0, "too_close_to_tell": 1}, "on_each_pair's_order": {"agree": 1, "disagree": 0}, "mean_difference": 0.265, "mean_absolute_difference_as_percent_of_the_mean_size": 151.4, "mean_absolute_difference_in_changes_between_members_as_percent_of_their_mean_size": 77.1}}}, {"quantity": "the adsorption energy, in eV", "methods_and_checks": [{"for": ["0, (*Ge)₂(*SiCl)SiCl, bond to *Ge (a back bond)", "1, (*Ge)₂SiCl₂, bond to *Ge (a back bond)", "2, (*Ge)SiCl₃, bond to *Ge (a back bond)"], "about": "Plane-wave PAW DFT on slabs in the DFT code, with no zero-point terms. A learned potential proposed the structures, r²SCAN+rVV10 converged them, and any other method is a single point on those. For five abstractions of H from silanes and germane by H or Br atoms in the gas, whose measured activation energies are 0.03 to 0.22 eV, r²SCAN+rVV10 and HSE06-D3(BJ) gave no barrier, and CCSD(T) on r²SCAN+rVV10's paths was 67% too low, so all missed our mark. The highest step of one atom's removal didn't predict the measured activation energies of eight whole etches of Si and SiO₂, and missed our mark. Three of those, all by halogens or their atoms, had a stage for which no path to a stable product was found, and the other five were off by 0.8 eV on average (about 80%). RPBE has no dispersion term, so can put a state that dispersion binds, as it does a large adsorbed molecule, far too high. The methods' agreement is therefore also counted without it. A value “on a cluster” is a hybrid's on the slab, corrected to the named method on a cluster that is cut from it, and so isn't independent of that hybrid's."}, {"for": ["0, (*Ge)₂(*SiCl)SiCl, bond to *SiCl (a dimer bond)"], "about": "Plane-wave PAW DFT on slabs in the DFT code, with no zero-point terms. A learned potential proposed the structures, r²SCAN+rVV10 converged them, and any other method is a single point on those. For five abstractions of H from silanes and germane by H or Br atoms in the gas, whose measured activation energies are 0.03 to 0.22 eV, r²SCAN+rVV10 and HSE06-D3(BJ) gave no barrier, and CCSD(T) on r²SCAN+rVV10's paths was 67% too low, so all missed our mark. The highest step of one atom's removal didn't predict the measured activation energies of eight whole etches of Si and SiO₂, and missed our mark. Three of those, all by halogens or their atoms, had a stage for which no path to a stable product was found, and the other five were off by 0.8 eV on average (about 80%). RPBE has no dispersion term, so can put a state that dispersion binds, as it does a large adsorbed molecule, far too high. The methods' agreement is therefore also counted without it."}], "members": [{"member": "0, (*Ge)₂(*SiCl)SiCl, bond to *Ge (a back bond)", "note": "Its own record lists a doubt.", "r²SCAN+rVV10": -0.3, "HSE06-D3(BJ)": -0.24, "rev-vdW-DF2": -0.42, "RPBE": -0.13, "ωB97M-V on a cluster": -0.12}, {"member": "0, (*Ge)₂(*SiCl)SiCl, bond to *SiCl (a dimer bond)", "note": "Its own record lists a doubt. One of its states has partly filled levels, and so no true spin state.", "r²SCAN+rVV10": -0.3, "HSE06-D3(BJ)": -0.24, "rev-vdW-DF2": -0.42, "RPBE": -0.12}, {"member": "1, (*Ge)₂SiCl₂, bond to *Ge (a back bond)", "note": "Its own record lists a doubt. Its layer is crowded, and the value includes that strain or its relief.", "r²SCAN+rVV10": -0.38, "CCSD(T) on a cluster": -0.22, "HSE06-D3(BJ)": -0.27, "rev-vdW-DF2": -0.51, "RPBE": -0.16, "ωB97M-V on a cluster": -0.24}, {"member": "2, (*Ge)SiCl₃, bond to *Ge (a back bond)", "note": "Its own record lists a doubt. Earlier steps left its group in a pit, and the value includes the relief of any strain there. Its layer is crowded, and the value includes that strain or its relief.", "r²SCAN+rVV10": -0.37, "CCSD(T) on a cluster": -0.12, "HSE06-D3(BJ)": -0.29, "rev-vdW-DF2": -0.47, "RPBE": -0.16, "ωB97M-V on a cluster": -0.2}], "agreement": {"margin": 0.03, "all methods but RPBE and ωB97M-V on a cluster and CCSD(T) on a cluster": {"on_each_member's_sign": {"agree": 4, "disagree": 0}, "on_each_pair's_order": {"agree": 2, "disagree": 0, "too_close_to_tell": 4}}, "all methods": {"on_each_member's_sign": {"agree": 4, "disagree": 0}, "on_each_pair's_order": {"agree": 1, "disagree": 0, "too_close_to_tell": 5}}, "HSE06-D3(BJ) against r²SCAN+rVV10": {"on_each_member's_sign": {"agree": 4, "disagree": 0}, "on_each_pair's_order": {"agree": 2, "disagree": 0, "too_close_to_tell": 4}, "mean_difference": 0.0775, "mean_absolute_difference_as_percent_of_the_mean_size": 23.0, "mean_absolute_difference_in_changes_between_members_as_percent_of_their_mean_size": 54.8}, "rev-vdW-DF2 against r²SCAN+rVV10": {"on_each_member's_sign": {"agree": 4, "disagree": 0}, "on_each_pair's_order": {"agree": 4, "disagree": 0, "too_close_to_tell": 2}, "mean_difference": -0.117, "mean_absolute_difference_as_percent_of_the_mean_size": 34.8, "mean_absolute_difference_in_changes_between_members_as_percent_of_their_mean_size": 29.0}, "RPBE against r²SCAN+rVV10": {"on_each_member's_sign": {"agree": 4, "disagree": 0}, "on_each_pair's_order": {"agree": 2, "disagree": 0, "too_close_to_tell": 4}, "mean_difference": 0.195, "mean_absolute_difference_as_percent_of_the_mean_size": 57.8, "mean_absolute_difference_in_changes_between_members_as_percent_of_their_mean_size": 58.1}, "ωB97M-V on a cluster against r²SCAN+rVV10": {"on_each_member's_sign": {"agree": 3, "disagree": 0}, "on_each_pair's_order": {"agree": 2, "disagree": 0, "too_close_to_tell": 1}, "mean_difference": 0.163, "mean_absolute_difference_as_percent_of_the_mean_size": 46.7, "mean_absolute_difference_in_changes_between_members_as_percent_of_their_mean_size": 50.0}, "CCSD(T) on a cluster against r²SCAN+rVV10": {"on_each_member's_sign": {"agree": 2, "disagree": 0}, "on_each_pair's_order": {"agree": 0, "disagree": 0, "too_close_to_tell": 1}, "mean_difference": 0.205, "mean_absolute_difference_as_percent_of_the_mean_size": 54.7, "mean_absolute_difference_in_changes_between_members_as_percent_of_their_mean_size": null}}}, {"quantity": "the reaction energy, in eV", "methods_and_checks": [{"for": ["0, (*Ge)₂(*SiCl)SiCl, bond to *Ge (a back bond)", "1, (*Ge)₂SiCl₂, bond to *Ge (a back bond)", "2, (*Ge)SiCl₃, bond to *Ge (a back bond)"], "about": "Plane-wave PAW DFT on slabs in the DFT code, with no zero-point terms. A learned potential proposed the structures, r²SCAN+rVV10 converged them, and any other method is a single point on those. For five abstractions of H from silanes and germane by H or Br atoms in the gas, whose measured activation energies are 0.03 to 0.22 eV, r²SCAN+rVV10 and HSE06-D3(BJ) gave no barrier, and CCSD(T) on r²SCAN+rVV10's paths was 67% too low, so all missed our mark. The highest step of one atom's removal didn't predict the measured activation energies of eight whole etches of Si and SiO₂, and missed our mark. Three of those, all by halogens or their atoms, had a stage for which no path to a stable product was found, and the other five were off by 0.8 eV on average (about 80%). RPBE has no dispersion term, so can put a state that dispersion binds, as it does a large adsorbed molecule, far too high. The methods' agreement is therefore also counted without it. A value “on a cluster” is a hybrid's on the slab, corrected to the named method on a cluster that is cut from it, and so isn't independent of that hybrid's."}, {"for": ["0, (*Ge)₂(*SiCl)SiCl, bond to *SiCl (a dimer bond)"], "about": "Plane-wave PAW DFT on slabs in the DFT code, with no zero-point terms. A learned potential proposed the structures, r²SCAN+rVV10 converged them, and any other method is a single point on those. For five abstractions of H from silanes and germane by H or Br atoms in the gas, whose measured activation energies are 0.03 to 0.22 eV, r²SCAN+rVV10 and HSE06-D3(BJ) gave no barrier, and CCSD(T) on r²SCAN+rVV10's paths was 67% too low, so all missed our mark. The highest step of one atom's removal didn't predict the measured activation energies of eight whole etches of Si and SiO₂, and missed our mark. Three of those, all by halogens or their atoms, had a stage for which no path to a stable product was found, and the other five were off by 0.8 eV on average (about 80%). RPBE has no dispersion term, so can put a state that dispersion binds, as it does a large adsorbed molecule, far too high. The methods' agreement is therefore also counted without it."}], "members": [{"member": "0, (*Ge)₂(*SiCl)SiCl, bond to *Ge (a back bond)", "note": "Its own record lists a doubt.", "r²SCAN+rVV10": -1.59, "HSE06-D3(BJ)": -1.49, "rev-vdW-DF2": -1.62, "RPBE": -0.9, "ωB97M-V on a cluster": -1.53}, {"member": "0, (*Ge)₂(*SiCl)SiCl, bond to *SiCl (a dimer bond)", "note": "Its own record lists a doubt. One of its states has partly filled levels, and so no true spin state.", "r²SCAN+rVV10": -1.6, "HSE06-D3(BJ)": -1.59, "rev-vdW-DF2": -1.55, "RPBE": -0.74}, {"member": "1, (*Ge)₂SiCl₂, bond to *Ge (a back bond)", "note": "Its own record lists a doubt. Its layer is crowded, and the value includes that strain or its relief.", "r²SCAN+rVV10": -2.74, "CCSD(T) on a cluster": -2.56, "HSE06-D3(BJ)": -2.66, "rev-vdW-DF2": -2.6, "RPBE": -2.06, "ωB97M-V on a cluster": -2.75}, {"member": "2, (*Ge)SiCl₃, bond to *Ge (a back bond)", "note": "Its own record lists a doubt. Earlier steps left its group in a pit, and the value includes the relief of any strain there. Its layer is crowded, and the value includes that strain or its relief.", "r²SCAN+rVV10": -4.49, "HSE06-D3(BJ)": -4.19, "rev-vdW-DF2": -4.29, "RPBE": -5.94}], "agreement": {"margin": 0.03, "all methods but RPBE and ωB97M-V on a cluster and CCSD(T) on a cluster": {"on_each_member's_sign": {"agree": 4, "disagree": 0}, "on_each_pair's_order": {"agree": 5, "disagree": 1}}, "all methods": {"on_each_member's_sign": {"agree": 4, "disagree": 0}, "on_each_pair's_order": {"agree": 5, "disagree": 1}}, "HSE06-D3(BJ) against r²SCAN+rVV10": {"on_each_member's_sign": {"agree": 4, "disagree": 0}, "on_each_pair's_order": {"agree": 5, "disagree": 0, "too_close_to_tell": 1}, "mean_difference": 0.122, "mean_absolute_difference_as_percent_of_the_mean_size": 4.7, "mean_absolute_difference_in_changes_between_members_as_percent_of_their_mean_size": 9.0}, "rev-vdW-DF2 against r²SCAN+rVV10": {"on_each_member's_sign": {"agree": 4, "disagree": 0}, "on_each_pair's_order": {"agree": 5, "disagree": 0, "too_close_to_tell": 1}, "mean_difference": 0.09, "mean_absolute_difference_as_percent_of_the_mean_size": 4.0, "mean_absolute_difference_in_changes_between_members_as_percent_of_their_mean_size": 7.9}, "RPBE against r²SCAN+rVV10": {"on_each_member's_sign": {"agree": 4, "disagree": 0}, "on_each_pair's_order": {"agree": 5, "disagree": 0, "too_close_to_tell": 1}, "mean_difference": 0.195, "mean_absolute_difference_as_percent_of_the_mean_size": 35.3, "mean_absolute_difference_in_changes_between_members_as_percent_of_their_mean_size": 70.5}, "ωB97M-V on a cluster against r²SCAN+rVV10": {"on_each_member's_sign": {"agree": 2, "disagree": 0}, "on_each_pair's_order": {"agree": 1, "disagree": 0}, "mean_difference": 0.025, "mean_absolute_difference_as_percent_of_the_mean_size": 1.6, "mean_absolute_difference_in_changes_between_members_as_percent_of_their_mean_size": 6.1}}}]}